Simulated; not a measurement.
{"formula": "La21Fe8Si7C12", "space_group": "Fm-3m", "property": "magnetic ground state among collinear orders", "method": {"name": "r²SCAN", "program": "dft", "known_error": "On metals of V to Ni other than oxides and halides in our tests, it told rightly whether a magnet has a net moment or is an antiferromagnet in 82 of 96, made strong magnets' net moments 14% too large on average, and gave moments to 13 of 22 that have no magnetic order. Its competing phases and elements may have used any of our builds. Put on one zero, their energies agreed within 0.13 meV per atom in nine of ten, but about one magnetic run in fifty ended in another state."}, "notes": ["The moments are spins alone, and a site's is that within a sphere whose radius is about 0.4 of its atom's shortest bond.", "r²SCAN puts the magnetic metals Cr, Fe and Co too low in energy beside many of their compounds, so one that has been made can seem unstable, most of all where that element is among its competing phases.", "Plain r²SCAN's moments in the antiferromagnetic metals that we tested were about right where the measured ones are large, but 1 to 2 μB too high where those are about 2 μB or less. Plain r²SCAN also gives moments, small or large, to many metals that have no magnetic order."], "caution": "Some of these results are doubtful; see the notes after them.", "values": {"magnetic_order": "antiferromagnetic", "kind_of_order_is_decided_in_this_method": true, "net_moment_μB_per_formula_unit": 0.0, "site_moments_μB": {"Fe": [1.61, -1.61], "C": [0.11, -0.11, 0.0]}, "list_of_orders": [{"order": "the ground state's order (spins opposed in 2/3 of the Fe–Fe pairs at 2.51 Å, all at 6.28 Å and 1/3 at 6.76 Å)", "energy_meV_per_magnetic_atom": -27}, {"order": "spins opposed in half of the Fe–Fe pairs at 2.51 Å, 1/3 at 6.28 Å and half at 6.76 Å (1.2 to 1.5 μB on Fe)", "energy_meV_per_magnetic_atom": -19.6}, {"order": "spins opposed in 2/3 of the Fe–Fe pairs at 2.51 Å, 2/3 at 6.28 Å and none at 6.76 Å", "energy_meV_per_magnetic_atom": -17.9}, {"order": "spins opposed in 2/3 of the Fe–Fe pairs at 2.51 Å, none at 6.28 Å and 2/3 at 6.76 Å", "energy_meV_per_magnetic_atom": -16.4}, {"order": "parallel spins (0.8 μB on Fe)", "energy_meV_per_magnetic_atom": 0}]}, "structure": {"cell": {"a": 16.149}, "sites": [["La", "4a", 0, 0, 0], ["La", "32f", 0.1318, 0.1318, 0.1318], ["La", "48i", 0.5, 0.1653, 0.1653], ["Fe", "32f", 0.3063, 0.3063, 0.3063], ["Si", "4b", 0.5, 0.5, 0.5], ["Si", "24e", 0.2079, 0, 0], ["C", "48g", 0.1079, 0.25, 0.25]], "relaxed_in": "r²SCAN", "starting_structure": "a guess, made by putting other elements into another crystal's structure, and relaxing or resizing it with learned potentials"}, "ground_state": {"method": "r²SCAN", "program": "dft", "energy_above_hull_meV_per_atom": 7}, "notes_on_the_results": {"notes": ["By their coarse meshes of k-points, the list's energies can be several meV off.", "Spins are opposed in 2/3 of the Fe–Fe pairs at 2.57 Å.", "This is the lowest state found from 27 collinear starts. The list's distances and energies, per Fe, are from rougher runs with fewer k-points, on the structure relaxed from parallel spins. With the two compared states relaxed and with the full k-points, this state lies 47 meV per Fe below parallel spins. The list leaves out further states, from −15.1 up.", "In its magnetic order, a distortion shifts atoms by up to 0.01 Å, which is averaged out in the structure that is given."]}}